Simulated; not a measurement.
{"formula": "PtBi4", "space_group": "I4_1/a", "property": "relaxed structure and formation energy", "method": {"name": "r²SCAN+rVV10", "program": "dft"}, "notes": ["The hull is built from a list of measured and predicted phases of these elements, in the same method. Most of those were relaxed by a learned potential and then loosely by DFT, which in a few left the potential's cell as it was.", "In our tests the cohesive energies of 22 transition metals missed by 0.4 eV per atom on average, and a compound carries its elements' errors in proportion.", "Without spin–orbit coupling, which lowers free atoms of Tl, Pb, Bi and Po, the cohesive energy is too high.", "The states at the Fermi level are averaged over about 0.1 eV.", "The formation energy is relative to fcc Pt and rhombohedral Bi.", "Our list of phases has no other structure of this formula, so none was compared."], "values": {"formation_energy_eV_per_atom": -0.049, "energy_above_hull_meV_per_atom": 116, "cohesive_energy_eV_per_atom": 3.31, "band_gap_eV": 0.0, "states_at_fermi_level_per_eV_per_atom": 0.46, "unenhanced_sommerfeld_coefficient_mJ_per_K2_per_mol_of_atoms": 1.09, "density_g_per_cm3": 11.93, "volume_Å3_per_atom": 28.71, "magnetic_order": "none", "formation_energy_with_spin_orbit_eV_per_atom": 0.01, "band_gap_with_spin_orbit_eV": 0.0, "states_at_fermi_level_with_spin_orbit_per_eV_per_atom": 0.31, "dimensions_of_bonding": 3, "is_polar": false, "nearest_neighbours_Å": {"Pt–Bi": 2.91}, "neighbours": {"Pt": "8 Bi (4 at 2.91 and 4 at 2.92 Å)", "Bi": "2 Pt at 2.91 and 2.92 Å (107° apart) and 6 Bi at 3.37 to 3.47 Å"}, "lowest_mixture_of_other_formulas": [{"formula": "PtBi2", "space_group": "Pbca", "share_of_atoms": 0.6, "formation_energy_eV_per_atom": -0.274, "structure_is_from": "the Materials Project"}, {"formula": "Bi", "share_of_atoms": 0.4}], "energy_above_that_mixture_meV_per_atom": 116}, "structure": {"origin_choice": 2, "cell": {"a": 6.554, "c": 13.37}, "sites": [["Pt", "4a", 0, 0.25, 0.125], ["Bi", "16f", 0.1895, -0.0005, 0.2794]], "relaxed_in": "r²SCAN+rVV10", "before_relaxation": {"source": "a calculated one from the Alexandria database", "space_group": "I4_1/a", "origin_choice": 2, "cell": {"a": 6.597, "c": 13.562}, "sites": [["Pt", "4a", 0, 0.25, 0.125], ["Bi", "16f", 0.1853, 0.0003, 0.2829]]}}, "notes_on_the_results": {"notes": ["DFT reaches this structure both by itself and after a learned potential has taken the relaxation's first steps. No distortion of lower symmetry was looked for, except any that an order of spins or orbitals brings, so the crystal may be unstable against one.", "The values with spin–orbit coupling rest on a further run, with no atom moved. All the others leave it out. In our tests on four compounds of Pb, formation energies lay 0.12 eV per atom below measured enthalpies on average without the coupling, and 0.03 below with it. The coupling's change in the states at the Fermi level is only rough, above all near a band's edge, since its tetrahedra aren't corrected for the bands' curvature.", "No moments survive from a start with parallel spins."], "on_the_method": {"known_error": "On compounds with a large volume per atom in our tests, it missed measured formation enthalpies by 0.06 eV per atom and volumes by 1.7% on average. Its competing phases and elements may have used any of our builds. Put on one zero, their energies agreed within 0.13 meV per atom in nine of ten, but about one magnetic run in fifty ended in another state."}}, "run_times": {"relaxation_and_ground_state": ["The learned potential PET-MAD, first guess at the structure, which DFT may not use (10 atoms): 12 s on 4 vCPUs (Intel Xeon).", "r²SCAN+rVV10 single point, 3 runs (10 atoms): from 8 s to 22 s (both of those: 32 k-points, spin-polarised) on 4 vCPUs (Intel Xeon), summing to 51 s.", "r²SCAN+rVV10 single point, 2 runs (10 atoms): 8 s (128 k-points, spin-polarised, light settings) and 9 s (432 k-points) on 16 vCPUs (Intel Xeon).", "r²SCAN+rVV10 relaxation, 3 runs (10 atoms): from 10 s (4×4×4 k-mesh, 4 steps) to 31 s (432 k-points, 6 steps) on 16 vCPUs (Intel Xeon), summing to 56 s.", "r²SCAN+rVV10 single point with band energies (10 atoms, 144 k-points, bands at 126 k-points): 24 s on 16 vCPUs (Intel Xeon).", "r²SCAN+rVV10 single point with density of states (10 atoms, 75 k-points, 600-point k-mesh for the density of states): 11 s on 16 vCPUs (Intel Xeon).", "r²SCAN+rVV10+SOC single point with density of states (10 atoms, 75 k-points, 600-point k-mesh for the density of states): 36 s on 16 vCPUs (Intel Xeon).", "Together these used 43 vCPU-minutes."]}}